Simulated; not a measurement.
{"formula": "HfTi2AlN", "space_group": "Cmcm", "property": "electric field gradients and quadrupole couplings", "method": {"name": "r²SCAN", "program": "dft", "known_error": "In our tests on 74 crystals, 83 quadrupole couplings of various elements lay typically 10% from the measured ones, and within 25% four times in five, though small ones can be far off."}, "notes": ["The gradients are for atoms at rest. Vzz is the tensor's principal value of largest size. A coupling is the size of eQVzz/h, for the isotope's tabulated quadrupole moment Q (Stone, IAEA, INDC(NDS)-0833, 2021).", "Spin–orbit coupling is left out, which can move the gradients at and beside Hf. In our tests it moved some heavy elements' by next to nothing, and Bi's in Bi₂Se₃ by over half."], "caution": "Some of these results are doubtful; see the notes after them.", "values": {"sites": {"Hf": {"Vzz_1e21_V_per_m2": 29.8, "asymmetry": 0.06, "isotope": "177Hf", "quadrupole_coupling_size_MHz": 2430, "highest_NQR_line_MHz": 521}, "Ti": {"Vzz_1e21_V_per_m2": 4.07, "asymmetry": 0.19, "isotope": "49Ti", "quadrupole_coupling_size_MHz": 24.3, "highest_NQR_line_MHz": 5.19}, "Al": {"Vzz_1e21_V_per_m2": 2.93, "asymmetry": 0.19, "Vzz_axis": "along a", "isotope": "27Al", "quadrupole_coupling_size_MHz": 10.4, "highest_NQR_line_MHz": 3.09}, "N": {"Vzz_1e21_V_per_m2": -0.62, "asymmetry": 0.03, "isotope": "14N", "quadrupole_coupling_size_MHz": 0.308, "highest_NQR_line_MHz": 0.233}}}, "structure": {"cell": {"a": 3.123, "b": 10.782, "c": 8.762}, "sites": [["Hf", "4c", 0, 0.0387, 0.25], ["Ti", "8f", 0, 0.3739, 0.0318], ["Al", "4c", 0, 0.7561, 0.25], ["N", "4a", 0, 0, 0]], "relaxed_in": "r²SCAN", "starting_structure": "a calculated one, made by putting other elements into a structure from the Materials Project or the Crystallography Open Database and relaxing it with the learned potential PET-OMat"}, "ground_state": {"method": "r²SCAN", "program": "dft", "energy_above_hull_meV_per_atom": 0, "magnetic_order": "none"}, "notes_on_the_results": {"notes": ["By Löwdin's projections, Al's p orbital along the axis of Vzz holds 0.75 electrons, and the two across it 0.96 each on average. These counts move charge from anions to cations, so they compare only between sites with like neighbours, and to about 0.03 electron. In our tests such counts followed large changes of a gradient, but not always those of about 10%.", "At Hf, Ti and N, a coarser mesh of k-points may change the gradient by up to a quarter, or by 0.04 × 10²¹ V/m² where it is small."]}, "run_times": {"this_property": ["r²SCAN single point with electric field gradients, 2 runs (10 atoms): 14 s (1,280 k-points) and 25 s (3,024 k-points) on 16 vCPUs (AMD EPYC).", "r²SCAN single point (10 atoms, 648 k-points): 35 s on 4 vCPUs (AMD EPYC).", "Together these used 13 vCPU-minutes."]}}